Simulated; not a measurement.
{"step": "H in the N vacancy → the vacancy + H on a nearby anion, in a cell of charge +2", "site": "a vacancy of N", "place": "1.8 Å into the h-BN from interface 1, monolayer MoS₂ under h-BN", "stack": "h-BN on monolayer MoS₂", "series": ["the reactions of one N vacancy (at N179, a vacancy of N) in a stack of h-BN on monolayer MoS₂, by the reagent"], "model": "The clean cell has 330 atoms and is 11.4 × 19.8 Å in the plane. It repeats 6 Å of monolayer MoS₂ and 10 Å of h-BN, with no vacuum. The periodic stack alternates unstrained monolayer MoS₂ with three layers of h-BN, which are turned to fit its cell and compressed by about 0.3%. No bond crosses the van der Waals gaps. Its atoms and its period were relaxed in r²SCAN+rVV10, from one relative shift of the layers.", "method": "Plane-wave PAW DFT in our DFT code, with waves that fade out about a cutoff of 510 eV and end at 561, the one k-point (¼, ¼, ¼) and 0.01 eV of Gaussian smearing. A model of springs sketched routes for this step, with its possible partners and the sides from which they meet. A learned potential followed those, and proposed 4 routes. The meta-GGA r²SCAN took a single point at each one's top, and relaxed the ends of each, with all atoms free in a fixed lattice. It ran a climbing-image nudged elastic band of five inner images on 3 of them, and the one with about the lowest top is given, with a preference for the named bonds and for low ends. The screened hybrid HSE06 then relaxed that route's ends and band again. The values in the double range-separated hybrid HISS are single points on HSE06's structures. In this stack r²SCAN has rVV10 and HSE06 has D3(BJ), and the others have no dispersion. A charge's periodic images are removed by this study's own solution of Komsa and Pasquarello's model for layered dielectrics. A band edge is the bulk's in the same functional, lined up by the potential in its layer. In the model that corrects for periodic images, the sheet has its bulk crystal's permittivities over one layer's spacing, and a further 0.6 Å of vacuum, with smoothed edges, parts it from the insulator on each side. That width was fitted to the far atoms' potentials in 58 charged states of such stacks with glasses, and in five with h-BN. Every functional's start, top and end were solved with a search for lower electronic states. This is one step at one site of one model, and another mechanism can be lower. The energies have no vibrations, tunnelling or temperature.", "known_errors": "Against 10 measured activation energies of H₂'s reaction with dangling bonds and of the H's loss, with zero-point terms, HSE06 was 0.35 eV off on average (16% of their size). That missed our marks, but beat predicting no change between like cases. The others' mean misses were: HISS 0.36 eV (17%), r²SCAN 0.39 eV (18%). At the Si and Ge of a channel, its barriers counted from H₂ in the gas were on average 0.33 eV too low (21%), and its energies to free an H atom 0.48 eV too high (18%). Some of the measured barriers count from H₂ dissolved in the oxide, which could move that first error by 0.1 eV (6%) either way. Those are all in Si, SiGe, SiC or SiO₂, and no other material's, passivant's or step's energy was checked. In 162 cases drawn at random, a wider search from another seed found a top over 0.1 eV lower in r²SCAN for 11, by up to 1.05 eV (65% of its barrier). In 124 cases, VASP's r²SCAN barrier on the same structures differed by 0.01 eV on average (0.9%).", "notes": ["In HSE06 the path passes a well of at least 0.43 eV, so it is more than one step, and only one of its tops was climbed.", "In r²SCAN the path passes a well of at least 0.28 eV, so it is more than one step, and only one of its tops was climbed."], "conventions": "The reaction energy is the end's less the start's. Each is this route's own local minimum, with the reactants or the products side by side, and their lowest form can lie well under it. Atoms keep their numbers in the clean stack, but for added ones and the site's own H, which follow those, and z runs across the layers. Each near atom is given in one periodic image, so a bond may cross the cell's edge. An IAO charge is an atom's charge in our DFT code's intrinsic atomic orbitals. This thin cell's gap is wider than the bulk's, so it can hold a carrier on atoms that it would leave in a thick layer.", "bonds_in_HSE06": {"broken": ["B178–H331", "B322–H331"], "formed": ["N323–H331"]}, "barrier_eV": {"HSE06": 1.39, "HISS": 1.73, "r²SCAN": 1.38}, "reverse_barrier_eV": {"HSE06": 0.74, "HISS": 0.89, "r²SCAN": 0.67}, "reaction_energy_eV": {"HSE06": 0.64, "HISS": 0.84, "r²SCAN": 0.71}, "agreement_of_the_functionals": {"spread_of_the_barrier": "0.35 eV, or 25% of HSE06's barrier", "all_give_the_reaction_energy_one_sign": true}, "paths": {"HSE06": {"distance_along_it_angstrom": [0.0, 2.22, 3.9, 5.4, 7.55, 10.2, 11.18], "uncorrected_energy_eV": [0.0, 0.01, 1.46, 0.93, 1.36, 0.76, 0.67], "lengths_angstrom": {"B178–H331": [1.51, 1.51, 2.11, 2.78, 4.51, 4.68, 4.06], "B322–H331": [1.49, 1.49, 1.82, 2.41, 2.88, 2.78, 2.03], "N323–H331": [2.47, 2.47, 2.68, 2.99, 2.6, 2.08, 1.07]}}, "r²SCAN": {"distance_along_it_angstrom": [0.0, 2.02, 3.76, 5.42, 7.71, 9.89, 10.84], "uncorrected_energy_eV": [0.0, 0.0, 1.46, 1.01, 1.29, 0.86, 0.75], "lengths_angstrom": {"B178–H331": [1.53, 1.53, 2.2, 2.79, 4.55, 4.66, 4.06], "B322–H331": [1.51, 1.51, 1.75, 2.43, 3.22, 2.8, 2.04], "N323–H331": [2.47, 2.47, 2.62, 3.02, 3.13, 2.11, 1.08]}}}, "hydrogen's_vibrations_in_r²SCAN": {"moving_atoms_with_all_others_held": ["H331"], "harmonic_modes_per_cm": {"start": [733, 1092, 1162], "top": ["1042i", 772, 857], "end": [1103, 1114, 2461]}, "zero_point_energy_to_add_eV": {"barrier": {"H": -0.084, "D": -0.06}, "reverse_barrier": {"H": -0.189, "D": -0.134}, "reaction_energy": {"H": 0.105, "D": 0.074}}}, "rates": {"about": "Estimates as (kT/h) exp(−barrier/kT), with any zero-point term above, and with no entropy or tunnelling. They are for atoms that already lie as at that end, so the supply of a reactant isn't in them. A barrier under 0.15 eV has none, nor has a path with no top between its ends, or an end that is held or that lies over a dip. The isotope ratio is from the harmonic partition functions of the modes above. An error of 0.1 eV is a factor of 18 at 125 °C, and of 6 at 400 °C.", "forward at 125 °C": {"log10_per_second": {"HSE06": -3.6, "HISS": -7.9, "r²SCAN": -3.5}, "spread_in_decades": 4.4, "rate_over_that_with_D_for_every_moving_H": 2.1}, "forward at 400 °C": {"log10_per_second": {"HSE06": 3.4, "HISS": 0.8, "r²SCAN": 3.4}, "spread_in_decades": 2.6, "rate_over_that_with_D_for_every_moving_H": 1.6}, "reverse at 125 °C": {"log10_per_second": {"HSE06": 5.9, "HISS": 4.0, "r²SCAN": 6.8}, "spread_in_decades": 2.8, "rate_over_that_with_D_for_every_moving_H": 4.7}, "reverse at 400 °C": {"log10_per_second": {"HSE06": 9.0, "HISS": 7.9, "r²SCAN": 9.5}, "spread_in_decades": 1.6, "rate_over_that_with_D_for_every_moving_H": 2.4}}, "electrons_in_HSE06": {"gap of monolayer MoS₂, eV": 2.12, "start": {"iao_charges": {"H331": -0.03, "B184": 0.61, "B322": 0.48, "B178": 0.49, "N323": -0.44}, "localised orbitals over the valence edge of monolayer MoS₂": [{"eV": 1.95, "spin": "both", "filling": 0.0, "largest_shares": {"B322": 0.19, "B178": 0.14, "H331": 0.14, "Mo76": 0.03}}]}, "top": {"iao_charges": {"H331": 0.11, "B184": 0.45, "B322": 0.35, "B178": 0.44, "N323": -0.44}, "localised orbitals over the valence edge of monolayer MoS₂": [{"eV": 1.1, "spin": "both", "filling": 0.0, "largest_shares": {"H331": 0.13, "B184": 0.1, "B178": 0.1, "B322": 0.07}}]}, "end": {"iao_charges": {"H331": 0.32, "B184": 0.41, "B322": 0.35, "B178": 0.43, "N323": -0.44}}}, "ends_in_HSE06": {"start": [{"atom": "H331", "bonds_angstrom": {"B322": 1.491, "B178": 1.505}, "bond_angles_degrees": [129.3]}, {"atom": "B184", "bonds_angstrom": {"N238": 1.338, "N233": 1.339}, "bond_angles_degrees": [145.2]}, {"atom": "B322", "bonds_angstrom": {"N319": 1.371, "N323": 1.386, "H331": 1.491}, "bond_angles_degrees": [110.8, 118.4, 130.9]}, {"atom": "B178", "bonds_angstrom": {"N173": 1.368, "N227": 1.386, "H331": 1.505}, "bond_angles_degrees": [110.3, 118.3, 131.4]}, {"atom": "N323", "bonds_angstrom": {"B322": 1.386, "B328": 1.445, "B310": 1.485}, "bond_angles_degrees": [113.9, 117.6, 128.5]}], "end": [{"atom": "H331", "bonds_angstrom": {"N323": 1.073}}, {"atom": "B184", "bonds_angstrom": {"N233": 1.402, "N238": 1.409}, "bond_angles_degrees": [122.4]}, {"atom": "B322", "bonds_angstrom": {"N319": 1.395, "N323": 1.52}, "bond_angles_degrees": [114.9]}, {"atom": "B178", "bonds_angstrom": {"N173": 1.395, "N227": 1.402}, "bond_angles_degrees": [123.6]}, {"atom": "N323", "bonds_angstrom": {"H331": 1.073, "B328": 1.511, "B322": 1.52, "B310": 1.551}, "bond_angles_degrees": [96.5, 99.1, 101.7, 114.8, 118.2, 119.6]}]}, "near_atoms_in_HSE06_angstrom": {"start": {"H331": [0.07, -0.13, 1.52], "S77": [0.1, 0.06, -1.86], "B322": [-1.37, -0.5, 1.48], "B178": [1.29, -1.02, 1.48], "B184": [0.45, 1.79, 1.49], "N319": [-1.52, -1.87, 1.46], "N323": [-2.32, 0.51, 1.46], "N173": [0.91, -2.33, 1.46], "N238": [-0.73, 2.42, 1.46], "N227": [2.54, -0.42, 1.46], "N233": [1.78, 1.94, 1.46], "B133": [-0.44, -2.83, 1.44], "B328": [-2.1, 1.94, 1.44], "B232": [2.87, 0.99, 1.44], "S72": [-2.99, 0.82, -1.88], "B304": [-2.91, -2.34, 1.4], "B310": [-3.72, 0.03, 1.41], "N305": [-3.98, -1.38, 1.39], "N187": [-3.16, 2.87, 1.39], "B180": [0.11, 0.04, 4.68], "N327": [-1.25, -0.43, 4.67], "N311": [-4.79, 0.98, 1.38], "B324": [-2.34, 0.52, 4.71], "B136": [-4.53, 2.4, 1.38]}, "top, those over 0.1 Å from the start": {"H331": [0.0, 0.0, 0.0], "S77": [-0.05, -0.01, -1.78], "B322": [-1.26, -0.43, 1.24], "B178": [1.33, -0.96, 1.33], "B184": [0.44, 1.59, 1.34], "N319": [-1.45, -1.81, 1.31], "N323": [-2.27, 0.53, 1.32], "N173": [0.96, -2.29, 1.35], "N238": [-0.67, 2.4, 1.36], "B133": [-0.39, -2.79, 1.33], "B328": [-2.04, 1.96, 1.35], "S72": [-3.17, 0.77, -1.85]}, "end, those over 0.1 Å from the start": {"H331": [-2.38, 0.55, 0.09], "S77": [0.3, -0.07, -1.88], "B322": [-1.18, -0.42, 1.41], "B178": [1.17, -0.91, 1.43], "B184": [0.32, 1.48, 1.46], "N323": [-2.34, 0.53, 1.17], "N233": [1.66, 1.91, 1.44], "S72": [-2.79, 0.69, -1.92]}}, "other_routes_in_r²SCAN": ["Its top lies 0.19 eV over the given one's.", "Its top lies 0.20 eV over the given one's."], "run_times": ["r²SCAN relaxation in our DFT code (330 atoms): 127 s on 16 vCPUs (AMD EPYC).", "r²SCAN single point with a search for lower states in our DFT code (330 atoms): 428 s on 16 vCPUs (AMD EPYC).", "sketches of the reaction's routes from a model of springs: 4 s on 2 vCPUs (AMD EPYC).", "searches for saddles and their ends with a learned potential, and not DFT (330 atoms): 60 s on one shared H100.", "r²SCAN single point in our DFT code, 4 runs (330 atoms): 39 to 118 s each on 16 vCPUs (AMD EPYC, Intel Xeon).", "r²SCAN relaxation of a reaction's end in our DFT code, 8 runs (330 atoms): 17 to 35 s each on one H100.", "r²SCAN elastic band in our DFT code, 3 runs (330 atoms): 71 to 181 s each on one H100.", "r²SCAN single point with a search for lower states in our DFT code, 3 runs (330 atoms): 26 to 38 s each on one H100.", "HSE06 relaxation in our DFT code (330 atoms): 251 s on 32 vCPUs (AMD EPYC).", "HSE06 single point with a search for lower states in our DFT code (330 atoms): 51 s on one H200.", "HSE06 relaxation of a reaction's end in our DFT code, 2 runs (330 atoms): 27 to 36 s each on one H100.", "HSE06 elastic band in our DFT code (330 atoms): 245 s on one H100.", "HSE06 single point with a search for lower states in our DFT code, 3 runs (330 atoms): 60 to 61 s each on one H100.", "HISS single point with a search for lower states in our DFT code, 4 runs (330 atoms): 85 to 101 s each on one H100.", "r²SCAN displacements of hydrogen in our DFT code, 3 runs (330 atoms): 173 to 941 s each on 16 vCPUs (AMD EPYC, Intel Xeon)."]}